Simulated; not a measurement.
{"formula": "CuC6H8O4·2H2O", "space_group": "P-1", "property": "lattice thermal conductivity", "of": {"temperature_K": 600}, "method": {"name": "the phonons' Boltzmann equation with three-phonon, four-phonon and isotope scattering but none by spins, and wave-like tunnelling between branches, on forces from r²SCAN+rVV10", "program": "The DFT code, phono3py 4.13 and FourPhonon 1.3, with our own scripts for the force constants", "known_error": "In our tests near 300 K, some in PBEsol, crystals that were too anharmonic for this method or had imaginary modes came out at 0.3 to 4 times the measured value."}, "notes": ["The forces are those of the ferromagnetic state that was calculated, at 0 K. Heat that the spins carry is left out, and so is their scattering of phonons. That scattering would lower the lattice's part, above all where the spins are disordered. In our test at 300 K, MnF₂, MnO and MnTe, and NiO and Fe₂O₃ with a U, came out at 0.7 to 1.4 times their measured conductivities, but Cr₂O₃ at 3.4 times.", "An element's sites are numbered in the order in which the structure lists them.", "Wavevectors q are in the reciprocal axes of the conventional cell.", "The remaining notes are on the crystal's structure and ground state.", "r²SCAN binds monovalent Cu in oxides too weakly against divalent Cu and the metal, by about 0.1 eV for each Cu atom in our test against measurement. So it makes Cu₂O unstable against CuO and Cu, though the real one is stable.", "Without a U, the gap in r²SCAN+rVV10 of a compound with moments on an open d shell can be several times too narrow.", "r²SCAN+rVV10 can choose the wrong magnetic order, or give one to a crystal that really has none."], "caution": "Some of these results are doubtful; see the notes after them.", "values": {"conductivity_W_per_m_K": null}, "structure": {"cell": {"a": 3.719, "b": 4.735, "c": 11.396, "alpha": 82.76, "beta": 83.28, "gamma": 85.82}, "sites": [["Cu", "1a", 0, 0, 0], ["H", "2i", 0.1258, 0.7912, 0.4415], ["H", "2i", 0.2328, 0.6719, 0.6606], ["H", "2i", 0.2209, 0.4032, 0.3063], ["H", "2i", 0.2307, 0.3931, 0.0963], ["H", "2i", 0.3274, 0.2925, 0.5225], ["H", "2i", 0.4283, 0.0955, 0.1485], ["C", "2i", -0.0468, 0.5004, 0.3326], ["C", "2i", 0.0557, 0.3843, 0.5482], ["C", "2i", 0.1505, 0.2765, 0.7662], ["O", "2i", 0.0061, 0.6923, 0.1285], ["O", "2i", 0.376, 0.0777, 0.7448], ["O", "2i", 0.3348, 0.2041, 0.0755]], "relaxed_in": "r²SCAN+rVV10", "starting_structure": "a measured one from the Crystallography Open Database"}, "ground_state": {"method": "r²SCAN+rVV10", "program": "dft", "energy_above_hull_meV_per_atom": 115, "magnetic_order": "ferromagnetic", "kind_of_order_is_decided_in_this_method": false}, "notes_on_the_results": {"notes": ["The conductivity isn't settled, since the calculation gives its phonons a mean width of 26.6% of their frequencies, counting none as over 100%, which is too wide for the method, whose limit is 8%. That width may be the method's error, since the crystal has stiff bonds, with phonons up to 3245 cm⁻¹, and where such bonds swing, as in a molecular ion, this method can overstate four-phonon scattering. Without four-phonon scattering, whose calculated rates are unsure once they are so high, the mean width would be 4.4%. The fitted force constants give no imaginary phonon.", "Much of the heat would pass by tunnelling between modes, which this method overestimates in a crystal of weakly bound layers, chains or molecules. The solution itself came to 2.42 W/(m K), as a mean over directions. That and the figures below may be far off, and count as no values. In our tests, crystals that were too anharmonic mostly came out at 0.4 to 0.9 times their measured conductivities, but CuI at 4 times. The force constants were fitted to the forces in 142 randomly displaced supercells, with Born charges found by perturbation theory with PBEsol+U, on the crystal as relaxed in that, with a U of 7 eV on Cu.", "By direction, the solution came to 2.33 W/(m K) along a, 2.21 along b and 2.59 along c, and its principal values are 1.86, 2.40 and 3.02. The lowest lies 35° from b. The lowest isn't settled, since much of it is tunnelling between modes, which this method overestimates across weakly bound layers or chains. The middle principal value, 2.40, may be too high, since 87% of it is tunnelling between modes, which this method overestimates across weakly bound chains or molecules.", "The heat capacity is 3.23 MJ/(m³ K). In displacements as large as classical thermal motion's, the cubic forces are 20% of the harmonic ones. The strongest bonds set that figure, which says little of a loosely held atom. Over all the modes, most of which carry little heat, the phonons' widths are on average 26.6% of their frequencies, and would be 4.4% without four-phonon scattering. Four-phonon collisions make 48% of the scattering of those that carry the heat.", "Half of the heat is carried by phonons below 69 cm⁻¹, and nine tenths below 368, in a spectrum that reaches 3245 and whose widest gap runs from 1668 to 2936. Half is carried by free paths of over 1.5 nm, in modes that hold 1.3% of the heat capacity. Half is carried by phonons that are faster than 3.0 km/s, and half by those that live longer than 0.55 ps. These medians follow whichever modes still carry the heat, so more scattering can raise them.", "By frequency, in steps of 50 cm⁻¹ from zero, the shares of the heat are 36, 26, 6, 5, 4, 6, 6, 6 and 3%, with 2% above 450. By branch, counted from the lowest at each wavevector, the first 6 carry 13, 32, 15, 4, 2 and 2%, and the other 69 together 33%.", "These are the 8 modes with the largest shares of the heat on this mesh of 297 wavevectors, each with its number of equivalent wavevectors, its frequency, speed and lifetime, and their joint share: branch 2 at q = (1/11, 1/9, 0), ×2, 31 cm⁻¹, 5.4 km/s, 3.4 ps, 4.3%; branch 3 at q = (1/11, 0, 0), ×2, 31 cm⁻¹, 5.7 km/s, 2.4 ps, 3.7%; branch 2 at q = (0, 1/9, 0), ×2, 28 cm⁻¹, 4.3 km/s, 3.8 ps, 3.2%; branch 1 at q = (0, 1/9, 0), ×2, 10 cm⁻¹, 3.1 km/s, 5.6 ps, 2.5%; branch 2 at q = (1/11, 2/9, 1/3), ×2, 56 cm⁻¹, 5.8 km/s, 1.5 ps, 1.9%; branch 2 at q = (0, 2/9, 1/3), ×2, 45 cm⁻¹, 6.5 km/s, 1.1 ps, 1.7%; branch 2 at q = (0, 0, 1/3), ×2, 27 cm⁻¹, 2.3 km/s, 5.0 ps, 1.7%; branch 2 at q = (0, 1/9, −1/3), ×2, 38 cm⁻¹, 3.0 km/s, 3.9 ps, 1.6%. The modes nearest Γ also stand for the longer waves that the mesh misses, so their shares, and those of the lowest frequencies, depend on the mesh. The four-phonon rates are sampled at random, so the lifetime and share of a mode that is scattered mostly that way can be far off.", "It would be 37% higher without four-phonon scattering, the same with one isotope of each element, and the same by relaxation times, which treat every collision as resisting the flow. Tunnelling between modes gives 79% of it, or 1.9 W/(m K), which is left out of the shares of the heat above. Our own correction for the longest sound waves, which phono3py's mesh samples poorly, gives 2% of the conductivity. In grains of 100 nm, whose walls scatter every phonon, it is 2.40 W/(m K), or 99% as much. That includes 1.9 W/(m K) of tunnelling, which was calculated again with the walls' scattering added to the modes' widths. Of the heat in those grains, tunnelling aside, half is carried below 73 cm⁻¹ and nine tenths below 370, and the lowest three branches carry 58%. Tunnelling isn't calculated again for the mean values without four-phonon scattering and with one isotope of each element, but is held at 1.9 W/(m K).", "By the fitted force constants, the lowest optical mode at Γ is 72 cm⁻¹, with 40% of its kinetic energy on C (25% on C2 and 13% on C1), 29% on O (11% on O3 and 11% on O2) and 23% on Cu; and the lowest mode of the waves that double the cell, at q = (0, 0, 1/2), is 23 cm⁻¹, with 44% of its kinetic energy on O (18% on O3 and 18% on O1), 38% on Cu and 13% on C. Under 40 cm⁻¹ the fit can be off by tens of cm⁻¹, and can hide a weak instability. A mode can be low because its atoms are heavy, so these shares needn't show which atom is held most loosely.", "At 600 K its phonons are strongly damped. Heat then also shifts their frequencies, which is left out, and can change the value by a third or more. The widths and the four-phonon share may be too high, and the conductivity too low, since the crystal has stiff bonds, with phonons up to 3245 cm⁻¹, and where such bonds swing, as in a molecular ion, this method can overstate four-phonon scattering. Hydrogen's zero-point motion is large, and its effect on the force constants is left out. In our test, r²SCAN gave LiH 1.5 times its measured conductivity, and NaH 3 times a pressed pellet's.", "In its harmonic spectrum, by frozen waves, a mode at Γ or on the zone's boundary is too soft, beside the calculation's noise, to be sure of its frequency or that it's real.", "The remaining notes are on the crystal's structure and ground state.", "Its volume ends 7% smaller than in the measured structure from which it began. The calculation leaves out thermal and zero-point expansion.", "The magnetic order is undecided, since the lowest states are too close to rank with confidence.", "The gap depends on the order: in r²SCAN+rVV10 and on the same k-points, another state, with opposed spins and no net moment, has a gap that is 0.20 eV wider."]}, "run_times": {"this_property": ["Drawing of randomly displaced supercells: 7 s on 4 vCPUs (AMD EPYC).", "r²SCAN+rVV10 single point, 146 runs (spin-polarised): from 11 s (100 atoms, 12 k-points) to 41 s (125 atoms, 18 k-points) on 16 vCPUs (AMD EPYC), summing to 49 min.", "PBEsol+U single point, 2 runs (25 atoms, 48 k-points, spin-polarised): 12 to 14 s each on 4 vCPUs (AMD EPYC).", "PBEsol+U search for the lowest filling of the orbitals (25 atoms, 12 k-points, spin-polarised, light settings): 7 s on 4 vCPUs (AMD EPYC).", "PBEsol+U relaxation, 3 runs (25 atoms, spin-polarised): from 12 s (48 k-points, 2 steps) to 26 s (48 k-points, 14 steps) on 16 vCPUs (AMD EPYC), summing to 61 s.", "PBEsol+U single point with band energies, 2 runs (25 atoms, 210 k-points, spin-polarised): 15 s (bands at 29 k-points) and 20 s (bands at 182 k-points) on 16 vCPUs (AMD EPYC).", "PBEsol+U DFPT permittivity and Born charges with their ground state (25 atoms, 80 k-points, further k-points of its own for the field's response, spin-polarised): 35 s on 16 vCPUs (AMD EPYC).", "phono3py and FourPhonon, phonon Boltzmann transport with three-phonon scattering and randomly sampled four-phonon processes, after a fit of force constants to given forces (25 atoms, 297 three-phonon q-points): 34 min on 16 vCPUs (AMD EPYC).", "Together these used 23 vCPU-hours."]}}